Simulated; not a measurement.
{"formula": "Ba2PtO4", "space_group": "I4_1/acd", "property": "elastic stiffness", "method": {"name": "r²SCAN, from the stresses under strains of about 1% with the atoms relaxed, at 0 K", "program": "dft", "known_error": "In our tests of r²SCAN on semiconductors and insulators without moments, the bulk modulus was typically 6% from the measured one (167 crystals), and the shear modulus 4%, mostly too high (57). The strained cells have tetrahedra with Blöchl's correction."}, "notes": ["The constants are the independent ones, in Voigt's notation, with x along a and y in the plane of a and b.", "The first three moduli are a polycrystal's, as Hill's means of Reuss's and Voigt's bounds, and they give the sound speeds and the Debye temperature. The hydrostatic bulk modulus is a single crystal's, in the limit of zero pressure. The minimum conductivity is Cahill's estimate of what vibrations alone would carry in the same solid fully disordered, at high temperature, and isn't the crystal's.", "An elastically stable crystal can still have unstable vibrations.", "The values leave out spin–orbit coupling.", "The remaining notes are on the crystal's structure and ground state.", "The ground state's two gaps alone don't show whether spin–orbit coupling has inverted the bands."], "caution": "Some of these results are doubtful; see the notes after them.", "structure": {"origin_choice": 2, "cell": {"a": 5.681, "c": 27.243}, "sites": [["Ba", "16d", 0, 0.25, 0.0509], ["Pt", "8a", 0, 0.25, 0.375], ["O", "16d", 0, 0.25, 0.2988], ["O", "16f", 0.2029, 0.4529, 0.125]], "relaxed_in": "r²SCAN", "starting_structure": "a calculated one from the Alexandria database"}, "values": {"bulk_modulus_GPa": 116, "shear_modulus_GPa": 33.1, "young_modulus_GPa": 90.6, "poisson_ratio": 0.37, "elastically_stable": true, "elastic_constants_GPa": {"C11": 201, "C12": 94.9, "C13": 73.9, "C33": 169, "C44": 12.2, "C66": 79.5}, "density_g_per_cm3": 8.06, "hydrostatic_bulk_modulus_GPa": 116, "bulk_modulus_bounds_GPa": [116, 117], "shear_modulus_bounds_GPa": [23.5, 42.6], "universal_anisotropy_index": 4.1, "bulk_over_shear_modulus": 3.52, "young_moduli_along_x_y_z_GPa": [145, 145, 132], "linear_compressibilities_along_x_y_z_per_TPa": [2.44, 2.44, 3.78], "longitudinal_sound_speed_km_per_s": 4.46, "transverse_sound_speed_km_per_s": 2.02, "mean_sound_speed_km_per_s": 2.28, "debye_temperature_K": 271, "minimum_lattice_thermal_conductivity_W_per_m_K": 0.76}, "ground_state": {"method": "r²SCAN", "program": "dft", "energy_above_hull_meV_per_atom": 42, "magnetic_order": "none"}, "notes_on_the_results": {"notes": ["The crystal is so anisotropic that its polycrystal's shear modulus, and what follows from that, is only a rough guide.", "The remaining notes are on the crystal's structure and ground state.", "In r²SCAN, a gap as narrow as this crystal's is often half the real one, or less."]}, "run_times": {"this_property": ["r²SCAN relaxation in a fixed cell for the elastic constants, 5 runs (28 atoms, 12×12×12 k-mesh): from 56 s (5 steps) to 7.5 min (6 steps) on 16 vCPUs, summing to 19 min.", "r²SCAN single point for the elastic constants (28 atoms, 12×12×12 k-mesh): 89 s on 16 vCPUs (Intel Xeon).", "Together these used 5.5 vCPU-hours."]}}